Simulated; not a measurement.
{"formula": "BiAlTe3", "space_group": "P2_1/m", "property": "phonon spectrum", "method": {"name": "harmonic phonons by finite displacements in r²SCAN+rVV10", "program": "Our DFT code for the forces and phonopy 4.13 for the interpolation, with our own scripts for the force constants and sums", "known_error": "In our tests of r²SCAN, 11 of 136 crystals with a measured structure had an imaginary mode, and in 7 crystals whose lowest mode was at 20i to 73i cm⁻¹, VASP's lay within 9 cm⁻¹ of it."}, "notes": ["The LO–TO splitting is from Born charges and ε∞ found by perturbation theory in our DFT code with r²SCAN.", "The zone's boundary is listed only where a wave doubles the cell.", "A negative frequency is an imaginary one.", "Wavevectors q are in the reciprocal axes of the conventional cell.", "The vibrations are calculated without spin–orbit coupling, which can shift them with such heavy atoms.", "The remaining notes are on the crystal's structure and ground state.", "The ground state's two gaps alone don't show whether spin–orbit coupling has inverted the bands.", "Without spin–orbit coupling, the gap in r²SCAN+rVV10 of a compound of Pb, Bi or Po can be far wider than the real one, as it is in PbTe and Bi₂Te₃.", "With spin–orbit coupling a gap in r²SCAN+rVV10 is usually too narrow, unless the bands are inverted, so it needn't be nearer the real one than the gap without."], "caution": "Some of these results are doubtful; see the notes after them.", "values": {"has_imaginary_modes": null, "highest_frequency_cm-1": 395, "optical_frequencies_at_gamma_cm-1": [23, 24, 28, 36, 47, 48, 63, 66, 74, 75, 87, 90, 93, 96, 102, 111, 113, 124, 138, 139, 145, 237, 239, 241, 308, 352, 393], "frequencies_at_zone_boundary_cm-1": {"q = (1/2, 0, 0)": [-4, 12, 20, 21, 28, 29, 41, 45, 62, 63, 68, 71, 74, 90, 93, 95, 101, 107, 108, 115, 127, 143, 143, 145, 237, 239, 241, 307, 355, 389], "q = (1/2, 0, 1/2)": [2, 16, 21, 25, 27, 39, 39, 46, 60, 66, 67, 72, 74, 88, 94, 95, 96, 101, 108, 114, 132, 141, 142, 143, 237, 240, 240, 308, 358, 388], "q = (0, 0, 1/2)": [9, 10, 21, 22, 25, 31, 38, 47, 56, 60, 70, 72, 73, 76, 90, 96, 101, 102, 104, 112, 133, 136, 141, 144, 237, 240, 240, 318, 372, 395], "q = (1/2, 1/2, 1/2)": [34, 34, 41, 41, 55, 55, 56, 56, 71, 71, 89, 89, 91, 91, 97, 97, 101, 101, 109, 109, 122, 122, 139, 139, 230, 230, 303, 303, 348, 348], "q = (1/2, 1/2, 0)": [35, 35, 41, 41, 55, 55, 58, 58, 73, 73, 81, 81, 93, 93, 96, 96, 103, 103, 108, 108, 122, 122, 139, 139, 230, 230, 301, 301, 349, 349], "q = (0, 1/2, 1/2)": [38, 38, 42, 42, 53, 53, 58, 58, 70, 70, 79, 79, 92, 92, 99, 99, 99, 99, 107, 107, 127, 127, 140, 140, 230, 230, 304, 304, 347, 347], "q = (0, 1/2, 0)": [39, 39, 42, 42, 54, 54, 59, 59, 70, 70, 80, 80, 86, 86, 98, 98, 102, 102, 107, 107, 127, 127, 140, 140, 230, 230, 300, 300, 348, 348]}, "dispersion_cm-1": {"(ζ, 0, 0)": {"ζ = 0": [0, 0, 0, 24, 28, 31, 36, 47, 48, 63, 66, 74, 75, 90, 93, 96, 102, 108, 112, 113, 131, 139, 143, 145, 237, 239, 241, 308, 354, 393], "ζ = 1/4*": [-2, 9, 18, 21, 29, 31, 35, 45, 55, 63, 69, 73, 75, 92, 92, 96, 102, 107, 110, 115, 128, 141, 143, 145, 237, 239, 241, 307, 354, 391], "ζ = 1/2": [-4, 12, 20, 21, 28, 29, 41, 45, 62, 63, 68, 71, 74, 90, 93, 95, 101, 107, 108, 115, 127, 143, 143, 145, 237, 239, 241, 307, 355, 389]}, "(0, ζ, 0)": {"ζ = 0": [0, 0, 0, 23, 25, 28, 36, 47, 48, 64, 66, 74, 75, 87, 90, 93, 96, 111, 113, 116, 124, 138, 139, 145, 237, 241, 252, 308, 352, 393], "ζ = 1/8": [7, 10, 24, 28, 36, 39, 44, 47, 50, 65, 71, 78, 84, 88, 89, 92, 99, 110, 110, 117, 122, 133, 135, 144, 234, 240, 261, 310, 345, 382], "ζ = 1/4*": [10, 13, 35, 37, 43, 46, 51, 59, 62, 70, 75, 79, 86, 86, 93, 98, 103, 104, 106, 119, 123, 131, 133, 142, 221, 245, 282, 310, 337, 374], "ζ = 1/2": [39, 39, 42, 42, 54, 54, 59, 59, 70, 70, 80, 80, 86, 86, 98, 98, 102, 102, 107, 107, 127, 127, 140, 140, 230, 230, 300, 300, 348, 348]}, "(0, 0, ζ)": {"ζ = 0": [0, 0, 0, 23, 24, 28, 36, 47, 48, 63, 66, 74, 75, 90, 90, 93, 96, 102, 112, 113, 124, 138, 139, 145, 237, 239, 241, 319, 373, 393], "ζ = 1/4*": [6, 7, 17, 22, 24, 29, 36, 45, 53, 61, 68, 72, 74, 84, 90, 96, 97, 102, 109, 112, 129, 138, 140, 145, 237, 239, 241, 318, 372, 394], "ζ = 1/2": [9, 10, 21, 22, 25, 31, 38, 47, 56, 60, 70, 72, 73, 76, 90, 96, 101, 102, 104, 112, 133, 136, 141, 144, 237, 240, 240, 318, 372, 395]}}, "density_of_states": {"bin_width_cm-1": 20, "percent_of_modes": [3, 12, 13, 11, 16, 12, 10, 4, 0, 0, 0, 4, 4, 1, 1, 4, 1, 3, 1, 1], "percent_imaginary": 0.1}, "mean_frequency_cm-1": null, "zero_point_energy_meV_per_atom": null, "vibrational_entropy_J_per_K_mol_atoms": null, "isochoric_heat_capacity_J_per_K_mol_atoms": null}, "structure": {"cell": {"a": 8.189, "b": 4.144, "c": 10.801, "beta": 91.36}, "sites": [["Bi", "2e", 0.2114, 0.25, 0.0672], ["Al", "2e", 0.4517, 0.25, 0.6162], ["Te", "2e", 0.0098, 0.25, 0.8193], ["Te", "2e", 0.5026, 0.25, 0.8487], ["Te", "2e", 0.7193, 0.25, 0.4773]], "relaxed_in": "r²SCAN+rVV10", "starting_structure": "a calculated one from the Alexandria database"}, "ground_state": {"method": "r²SCAN+rVV10", "program": "our DFT code", "energy_above_hull_meV_per_atom": 99, "magnetic_order": "none"}, "notes_on_the_results": {"notes": ["The force constants are from frozen waves at 8 distinct wavevectors, on a superlattice that is at least 8 Å across. One more wave was calculated, where the interpolation was imaginary. One further wave was calculated apart, and the interpolation doesn't use it.", "It isn't settled whether any mode is imaginary. The lowest calculated mode is 4i cm⁻¹ at q = (1/2, 0, 0). That mode's stiffness is within the calculation's noise of zero. It has 52% of its kinetic energy on Te and 48% on Bi, and moves the atoms mostly along b.", "The optical frequencies at Γ are without the shift of the longitudinal modes, which takes none above the highest.", "The sums over the modes don't count as values, since they need every mode to be real, which is in doubt. With every imaginary mode taken as a real one of the same size, the sums over the zone give a mean frequency of 123 cm⁻¹, a zero-point energy of 22.8 meV per atom, and at 298 K an entropy of 45.7 and a heat capacity of 23.9 J/(K·mol of atoms). The lowest gap in the spectrum runs from 145 to 220 cm⁻¹.", "The dispersion's lines are in the reciprocal axes of the conventional cell, and run from Γ up to the wave that doubles the primitive cell. A point with * is interpolated, which is least sure for the lowest branches, and can make a real mode imaginary. At ζ = 0 the longitudinal modes have their shift for that direction. On a superlattice under 10 Å across, a low mode with * can be off by half or more, as one was in our test of HfVGe. A mode with * that lies below the lowest calculated one may be the interpolation's own error. Here the interpolation may well make the lowest modes too soft."]}, "run_times": {"this_property": ["Our DFT code, r²SCAN+rVV10 single point, 103 runs: from 7 s (10 atoms, 144 k-points) to 7.6 min (80 atoms, 18 k-points) on 16 vCPUs, summing to 2.2 h.", "Our DFT code, r²SCAN DFPT permittivity and Born charges with their ground state (10 atoms, 120 k-points, further k-points of its own for the field's response): 99 s on 16 vCPUs (AMD EPYC).", "phonopy, phonon spectrum and thermal properties from given force constants (10 atoms): 2 s on 4 vCPUs (Intel Xeon).", "phonopy, phonon density of states from given force constants (10 atoms): 2 s on 4 vCPUs (Intel Xeon).", "phonopy, phonon dispersion from given force constants (10 atoms): 2 s on 4 vCPUs (Intel Xeon).", "Together these used 36 vCPU-hours."]}}